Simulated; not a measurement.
{"formula": "AgInCr4Se8", "space_group": "F-43m", "property": "surface energy and band edges", "of": {"face": "(1 1 1)", "terminations": ["Cr, with Ag at 0.70 Å beneath it as cut", "In, with 3 Se at 0.87 Å beneath it as cut"]}, "method": {"name": "r²SCAN on a slab", "program": "dft"}, "notes": ["The cut breaks 6.0 Cr–Se (2.60 Å), 2.0 Ag–Se (2.59 Å) and 2.0 In–Se (2.60 Å) bonds per nm², for the two new faces together.", "The slab's two sides differ, so its energy and stress are their means, and any pair of numbers is in the order of the terminations.", "The slab is bare and stoichiometric. A learned potential (PET-OMat) chose its cut.", "The remaining notes are on the crystal's structure and ground state.", "r²SCAN can choose the wrong magnetic order, or give one to a crystal that really has none."], "caution": "Some of these results are doubtful; see the notes after them.", "structure": {"cell": {"a": 10.78}, "sites": [["Ag", "4a", 0, 0, 0], ["In", "4c", 0.25, 0.25, 0.25], ["Cr", "16e", 0.6292, 0.6292, 0.6292], ["Se", "16e", 0.389, 0.389, 0.389], ["Se", "16e", 0.8613, 0.8613, 0.8613]], "relaxed_in": "r²SCAN", "starting_structure": "a calculated one from the Materials Project", "slab": {"atoms": 42, "thickness_A": 18.7, "surface_cell": {"a": 7.62, "b": 7.62, "gamma": 120.0}}}, "values": {"mean_surface_energy_J_per_m2": null, "ionisation_energy_eV": null, "electron_affinity_eV": null}, "ground_state": {"method": "r²SCAN", "program": "dft", "energy_above_hull_meV_per_atom": 0, "magnetic_order": "ferromagnetic"}, "notes_on_the_results": {"notes": ["As cut, the slab seems to have an electric field inside, from a polar cut or from charge that passes between its sides, and it wasn't relaxed. Another termination of this face needn't have one. Such a field tilts a slab's levels, and makes its energy depend on its thickness. So its figures are unreliable, and none is given as a value.", "The remaining notes are on the crystal's structure and ground state.", "The gap depends on the magnetic order: on the k-points of the final runs in r²SCAN, an order with opposed spins at +6.9 meV per Cr has a gap about 0.5 eV wider than the given order's.", "Without a U, the gap in r²SCAN of a compound with moments on an open d shell can be several times too narrow."], "on_the_method": {"known_error": "None applies, since it gives no value."}}, "run_times": {"this_property": ["The learned potential PET-OMat, first guess at the structure, which DFT may not use (14 atoms): 13 s on 4 vCPUs (AMD EPYC).", "The learned potential PET-OMat, screening and relaxations of candidate slabs, 4 runs (at most 96 atoms): from 92 s (1 face) to 2.2 min (7 faces) on 16 vCPUs, summing to 7.4 min.", "r²SCAN single point, 29 runs (spin-polarised): from 39 s (42 atoms, 16 k-points, cell with vacuum) to 40 min (84 atoms, 40 k-points, cell with vacuum) on 16 vCPUs, summing to 3.2 h.", "r²SCAN single point, 8 runs (spin-polarised): from 2.4 min (14 atoms, 176 k-points) to 29 min (14 atoms, 704 k-points) on 4 vCPUs, summing to 59 min.", "r²SCAN single point (56 atoms, 8 k-points, spin-polarised, cell with vacuum): 6 s on one H100 GPU.", "r²SCAN relaxation in a fixed cell (56 atoms, 6 k-points, spin-polarised, cell with vacuum, 5 steps): 7 s on one H100 GPU.", "r²SCAN relaxation in a fixed cell, 10 runs (spin-polarised, cell with vacuum): from 94 s (42 atoms, 9 k-points, 6 steps) to 11 min (70 atoms, 20 k-points, 5 steps) on 16 vCPUs, summing to 49 min.", "r²SCAN single point with band energies, 2 runs (bands at 14 k-points, spin-polarised, cell with vacuum): 15 min (70 atoms, 48 k-points) and 18 min (84 atoms, 8 k-points) on 16 vCPUs (Intel Xeon).", "r²SCAN single point with band energies, 2 runs (14 atoms, bands at 1 k-point, spin-polarised): 29 s (3×3×3 k-mesh) and 42 s (4×4×4 k-mesh) on 4 vCPUs (Intel Xeon).", "HSE06 single point with band energies, 2 runs (14 atoms, 3×3×3 k-mesh, bands at 2 k-points, spin-polarised): 40 to 45 s each on 16 vCPUs (AMD EPYC).", "PBEsol+U single point, 6 runs (14 atoms, 2×2×2 k-mesh, spin-polarised): 5 to 21 s each on 4 vCPUs, summing to 69 s.", "PBEsol+U search for the lowest filling of the orbitals (14 atoms, 2×2×2 k-mesh, spin-polarised, light settings): 5 s on 4 vCPUs (AMD EPYC 9R45).", "HSE06 single point, 4 runs (6 k-points, spin-polarised, cell with vacuum): from 8.5 min to 18 min (both of those: 42 atoms) on 16 vCPUs, summing to 57 min.", "Together these used 95 vCPU-hours and 13 s of an H100.", "These runs were for 9 cuts of its faces together."]}}